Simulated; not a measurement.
{"formula": "ScAuGa", "space_group": "Pnma", "property": "relaxed structure and formation energy", "method": {"name": "r²SCAN", "program": "our DFT code", "known_error": "On alloys and other crystals with few anions or none in our tests, it missed measured formation enthalpies by 0.05 eV per atom and volumes by 1.5% on average. Its competing phases and elements may have used any of our builds. Put on one zero, their energies agreed within 0.13 meV per atom in nine of ten, but about one magnetic run in fifty ended in another state."}, "notes": ["A learned potential took the relaxation's first steps, and DFT finished it. No distortion of lower symmetry was looked for, except any that an order of spins or orbitals brings, so the crystal may be unstable against one.", "The values with spin–orbit coupling rest on a further run, with no atom moved. All the others leave it out. In our tests on six compounds, our DFT code and VASP differed by 0.01 eV per atom on average in the coupling's effect on the formation energy.", "The hull is built from a list of measured and predicted phases of these elements, in the same method. Most of those were relaxed by a learned potential and then loosely by DFT, which in a few left the potential's cell as it was.", "In our tests the cohesive energies of 22 transition metals missed by 0.4 eV per atom on average, and a compound carries its elements' errors in proportion.", "The states at the Fermi level are averaged over about 0.1 eV.", "The formation energy is relative to hcp Sc (ferromagnetic in r²SCAN, unlike the real metal; the moments lower that metal by about 40 meV per Sc atom), fcc Au and α-Ga."], "structure": {"cell": {"a": 6.666, "b": 4.358, "c": 7.557}, "sites": [["Sc", "4c", 0.0021, 0.25, 0.2178], ["Au", "4c", 0.283, 0.25, 0.9161], ["Ga", "4c", 0.2033, 0.25, 0.5865]], "relaxed_in": "r²SCAN", "before_relaxation": {"source": "a calculated one from the Alexandria database", "space_group": "Pnma", "cell": {"a": 6.682, "b": 4.399, "c": 7.639}, "sites": [["Sc", "4c", 0.0023, 0.25, 0.2184], ["Au", "4c", 0.283, 0.25, 0.9161], ["Ga", "4c", 0.2064, 0.25, 0.5866]]}}, "values": {"formation_energy_eV_per_atom": -0.803, "energy_above_hull_meV_per_atom": 0, "cohesive_energy_eV_per_atom": 4.23, "band_gap_eV": 0.0, "states_at_fermi_level_per_eV_per_atom": 0.38, "unenhanced_sommerfeld_coefficient_mJ_per_K2_per_mol_of_atoms": 0.89, "density_g_per_cm3": 9.43, "volume_Å3_per_atom": 18.29, "magnetic_order": "none", "formation_energy_with_spin_orbit_eV_per_atom": -0.835, "band_gap_with_spin_orbit_eV": 0.0, "states_at_fermi_level_with_spin_orbit_per_eV_per_atom": 0.38, "dimensions_of_bonding": 3, "is_polar": false, "nearest_neighbours_Å": {"Au–Ga": 2.53, "Sc–Au": 2.95}, "neighbours": {"Sc": "6 Au at 2.95 to 3.13 Å, 6 Ga at 2.97 to 3.10 Å and 2 Sc at 3.37 Å", "Au": "4 Ga (2 at 2.53, 1 at 2.55 and 1 at 2.80 Å) and 6 Sc at 2.95 to 3.13 Å", "Ga": "4 Au (2 at 2.53, 1 at 2.55 and 1 at 2.80 Å) and 6 Sc at 2.97 to 3.10 Å"}, "shortest_distances_of_other_pairs_Å": {"Ga–Ga": 3.72, "Au–Au": 3.84}, "lowest_mixture_of_other_formulas": [{"formula": "Sc2AuGa3", "space_group": "P3m1", "share_of_atoms": 0.667, "formation_energy_eV_per_atom": -0.734, "structure_is_by_analogy": true}, {"formula": "ScAu2", "space_group": "I4/mmm", "share_of_atoms": 0.333, "formation_energy_eV_per_atom": -0.874, "structure_is_from": "the Materials Project"}], "energy_above_that_mixture_meV_per_atom": -22}, "notes_on_the_results": {"notes": ["Another structure of this formula, one built by analogy with a form of ScCuGa, in space group Imm2, lies 3 meV per atom below the crystal, which counts as a tie, and has nearly the same volume.", "No lower state came from starting with parallel spins."]}, "run_times": {"relaxation_and_ground_state": ["The learned potential PET-MAD, first guess at the structure, which DFT may not use (12 atoms): 15 s on 4 vCPUs (AMD EPYC).", "Our DFT code, r²SCAN single point, 5 runs (12 atoms): from 17 s (144 k-points, light settings) to 55 s (144 k-points, spin-polarised, light settings) on 4 vCPUs (Intel Xeon), summing to 2.7 min.", "Our DFT code, r²SCAN relaxation, 2 runs (12 atoms): 24 s (168 k-points, 6 steps) and 24 s (400 k-points, 4 steps) on 16 vCPUs (Intel Xeon).", "Our DFT code, r²SCAN single point with band energies (12 atoms, 210 k-points, bands at 198 k-points): 35 s on 16 vCPUs (Intel Xeon).", "Our DFT code, r²SCAN single point with density of states (12 atoms, 108 k-points, 864-point k-mesh for the density of states): 17 s on 16 vCPUs (Intel Xeon).", "Our DFT code, r²SCAN+SOC single point with density of states (12 atoms, 108 k-points, 864-point k-mesh for the density of states): 43 s on 16 vCPUs (Intel Xeon).", "Together these used 50 vCPU-minutes."]}}